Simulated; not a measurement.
{"formula": "Au2O3", "space_group": "Fdd2", "property": "point defect", "of": {"defect": "interstitial Li"}, "method": {"name": "DD-RSH-CAM supercell at one k-point, with the atoms held where r²SCAN left them after a search in PBEsol, and corrected for its size", "program": "VASP 6.6.1, with our DFT code for the band gap and the permittivities, and pydefect 0.10.1 for the correction", "known_error": "This sort of defect wasn't checked systematically, but donors' levels deeper than 0.1 eV were 0.4 eV from measured ones on average, and anion vacancies' 0.2 eV."}, "notes": ["Charges from +1 to −1 were calculated, in a supercell of 80 atoms whose images lie 10.5 Å apart. There, at one mean-value k-point, away from Γ, VASP relaxed eight defect structures with PBEsol, and then, with r²SCAN, the best at each charge that the defect held. A relaxation stops, often at its first step in the second functional, once it is predicted to gain under 4 meV more in the first or 8 meV in the second, and that gain is counted. One that runs out of steps may have up to 50 meV left. The size correction (after Kumagai and Oba) uses a static permittivity of 6.1 to 11.2 by axis.", "Only its likeliest places were calculated, so a lower one may have been missed. Only the nearest neighbours are listed, so longer bonds may be left out.", "The remaining notes are on the crystal's structure and ground state.", "In our tests on compounds of Rh, Ir, Pd, Pt or Au with oxygen or a halogen, the gap in r²SCAN was typically 30 to 50% narrower than HSE06's, which may itself be too wide."], "structure": {"cell": {"a": 10.539, "b": 12.871, "c": 3.907}, "sites": [["Au", "16b", 0.1168, 0.2045, 0], ["O", "8a", 0, 0, 0.0648], ["O", "16b", 0.0188, 0.3321, 0.1348]], "relaxed_in": "r²SCAN", "starting_structure": "a measured one from the Crystallography Open Database"}, "values": {"host_band_gap_eV": 3.08, "stable_charges": [1, 0], "further_charges_may_be_stable": true, "transition_levels": [{"charges": "+1/0", "above_valence_band_eV": 2.54, "below_conduction_band_eV": 0.55}]}, "ground_state": {"method": "r²SCAN", "program": "our DFT code", "energy_above_hull_meV_per_atom": 0, "magnetic_order": "none"}, "notes_on_the_results": {"notes": ["VASP then ran DD-RSH-CAM on two of the defect's structures and on the perfect cell, with the atoms held. Those are the states that were stable in r²SCAN or might become so, and the hybrid hasn't tested any other charge. The valence-band top is the perfect cell's highest level, moved by r²SCAN's step from its k-point to the true top, and the gap of 3.1 eV is DD-RSH-CAM's by our DFT code. These values leave out spin–orbit coupling, which narrows the ground state's gap by 0.02 eV. DD-RSH-CAM's share of exact exchange falls from 100% at short range to 13% at long range, which is the inverse of the crystal's electronic permittivity, and is half way between at 0.3 Å. Where a band edge is made of d levels whose shell isn't full, DD-RSH-CAM's gap can be far too wide: by 1 to 3 eV in the monoxides from MnO to NiO (Liu et al., 2020, J. Phys.: Condens. Matter 32, 015502). In our tests it is 0.7 eV too wide in TiO₂, whose shell is empty, and in LiCoO₂, whose cobalt has no moment, it is 6.5 eV where HSE06 gives 4.2.", "As the Fermi level rises through the gap, the defect's charge goes from +1 to 0. (+1/0) lies 2.54 eV above the valence-band top and 0.55 eV below the conduction-band bottom. No negative state was found to be stable in the gap (but no starting structure put a second electron into the first one's distortion).", "Counting from the valence-band top, the study from r²SCAN's energies, in HSE06's gap of 2.5 eV, has (+1/0) at 2.24 eV. That puts (+1/0) 0.27 eV below HSE06's conduction-band bottom. That study's energy at a charge of 0 isn't plain r²SCAN's, whose self-interaction tends to spread a carrier. The trapped electron's energy is taken from its orbital, as calculated in the same structure without that carrier. Not all of that study's levels are settled.", "At a charge of +1, it has 2 O at 1.85 to 1.88 Å. At a charge of 0, with one unpaired electron and 61% of the atoms' spin on one Au and one O, it has 2 O at 1.86 to 1.88 Å."]}, "run_times": {"this_property": ["Our DFT code, r²SCAN DFPT permittivity and Born charges with their ground state (10 atoms, 160 k-points, further k-points of its own for the field's response): 16 s on 16 vCPUs (AMD EPYC).", "Our DFT code, RPA@r²SCAN dielectric matrix at one q-point with its ground state (10 atoms, 3 k-points, 1,189 empty bands, 150 eV screening cutoff): 13 s on 16 vCPUs (Intel Xeon).", "Our DFT code, DD-RSH-CAM single point (10 atoms, 162 k-points): 59 s on 16 vCPUs (Intel Xeon).", "Our DFT code, DD-RSH-CAM's screened stand-in single point with band energies (10 atoms, 162 k-points, bands at 3 k-points): 99 s on 16 vCPUs (AMD EPYC).", "Our DFT code, r²SCAN single point (10 atoms, 81 k-points): 7 s on 4 vCPUs (AMD EPYC).", "Our DFT code, HSE06 single point with band energies (10 atoms, 162 k-points, bands at 3 k-points): 98 s on 16 vCPUs (AMD EPYC).", "Our DFT code, r²SCAN single point with band energies (10 atoms, 192 k-points, bands at 4 k-points): 13 s on 4 vCPUs (AMD EPYC).", "Our DFT code, r²SCAN DFPT Γ-point phonons, permittivity and Born charges with their ground state (10 atoms, 160 k-points, further k-points of its own for the field's response): 37 s on 16 vCPUs (AMD EPYC).", "pydefect, finite-size charge corrections, 14 runs: 2 to 3 s each on 4 vCPUs (AMD EPYC), summing to 33 s.", "Its runs, timed or not, include those on the perfect crystal, and the semilocal search for the defect's structures."]}}